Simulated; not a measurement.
{"formula": "MnPt6Ga", "space_group": "P4/mmm", "property": "plasma frequency and Fermi velocity", "method": {"name": "r²SCAN", "program": "The DFT code and BoltzTraP2 26.3.1", "known_error": "In our tests on 28 metals, its plasma frequencies missed the measured ones by 13% in the median and were mostly too high, most of all in the magnets Fe and FeSn, at 1.7 and 2.6 times the measured."}, "notes": ["BoltzTraP2 interpolated the bands from 405 irreducible k-points. The sums over the Fermi surface are at 300 K, without spin–orbit coupling. The plasma frequency is Drude's, unscreened. All electrons are taken to have one mean free path λ, which isn't calculated. Correlations that make electrons heavier are left out.", "These are the figures of the magnetic order that is given, and can change much with that order.", "The remaining notes are on the crystal's structure and ground state.", "r²SCAN can give a metal moments that are too large, or that the real one lacks, and can choose the wrong order."], "values": {"plasma_frequency_eV": 5.25, "rms_fermi_velocity_1e5_m_per_s": 4.38, "resistivity_times_mean_free_path_1e-16_ohm_m2": 8.51, "lowest_plasma_frequency_eV": 5.16, "highest_plasma_frequency_eV": 5.29, "resistivity_times_mean_free_path_along_best_axis_1e-16_ohm_m2": 8.49, "resistivity_times_mean_free_path_along_worst_axis_1e-16_ohm_m2": 8.55, "spin_polarisation_of_current_percent": 11}, "structure": {"cell": {"a": 3.92, "c": 7.784}, "sites": [["Mn", "1a", 0, 0, 0], ["Pt", "1c", 0.5, 0.5, 0], ["Pt", "1d", 0.5, 0.5, 0.5], ["Pt", "4i", 0, 0.5, 0.2508], ["Ga", "1b", 0, 0, 0.5]], "relaxed_in": "r²SCAN", "starting_structure": "a calculated one from the Alexandria database"}, "ground_state": {"method": "r²SCAN", "program": "dft", "energy_above_hull_meV_per_atom": 19, "magnetic_order": "ferromagnetic"}, "notes_on_the_results": {"notes": ["The plasma frequency is 5.29 eV in the ab plane and 5.16 along c, with a root mean square of 5.25.", "The resistivity times λ is 8.49 × 10⁻¹⁶ Ω m² in the ab plane and 8.55 along c, with a harmonic mean of 8.51.", "The mean plasma frequency is 3.90 eV for the majority spin and 3.50 eV for the minority spin, which add in squares. In these sums the two spins have 0.49 and 0.33 states per eV and atom, with root-mean-square velocities of 4.22 and 4.60 × 10⁵ m/s. With one relaxation time, the current's spin polarisation is 11%, in favour of the majority spin."]}, "run_times": {"this_property": ["r²SCAN single point with band energies, 5 runs (8 atoms, 784 k-points, spin-polarised): from 12 s (bands at 72 k-points) to 25 s (bands at 320 k-points) on 16 vCPUs (AMD EPYC), summing to 1.7 min.", "BoltzTraP2, band interpolation and Boltzmann transport, 3 runs (8 atoms, 16 bands): from 11 s (72 irreducible k-points) to 15 s (405 irreducible k-points) on 4 vCPUs (AMD EPYC), summing to 38 s.", "Together these used 29 vCPU-minutes."]}}